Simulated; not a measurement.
{"step": "Ru(C6H6)(chd)* → Ru(chd)* + C6H6*", "abbreviations": {"chd": "1,3-cyclohexadiene, C6H8", "C6H6": "benzene, C6H6"}, "face": "CsCl-type RuSi(110)", "about": "Part of a network of reactions for the thermal atomic layer deposition of RuSi on itself. The slab was cut from the crystal at rev-vdW-DF2's lattice (a = 2.931 Å), and is 6.3 Å thick, with its lowest 50% of atoms held and Ru and Si outermost. In rev-vdW-DF2 it had the lowest surface energy of 8 endings of 5 low-index faces that aren't polar, each in its smallest cell, at chemical potentials midway between those of the film's equilibria with its two neighbouring solids. In rev-vdW-DF2's tests of this slab with Cl, CO and an adatom, a finer k-mesh than the energies' moved an energy of adsorption by up to 0.03 eV (1.5%), a wider cell (where the site was the same) by 0.02 eV (1.1%), and more held layers by 0.04 eV (2.2%), where the percentages are of those energies' mean size. The film is taken to be this form of the crystal, though it may grow in another, or be amorphous.", "method": "Plane-wave PAW DFT in our DFT code. rev-vdW-DF2 made the structures and vibrations, from starts that learned potentials proposed, and r²SCAN+rVV10, optB88-vdW and RPBE are single points on those structures. optB88-vdW is close kin to rev-vdW-DF2, so their agreement shows little, and RPBE has no dispersion, so it binds large fragments too weakly. A star marks what is adsorbed. Each fragment is alone in its cell on a clean face, where a film that grows is crowded and rough. Energies are electronic, with no zero-point energy unless they say so. The slab is Ru56Si56, with its lowest 56 atoms held, in a cell of 1.70 nm² by 27.5 Å, with a dipole correction. Its k-mesh is 2×2 shifted for structures and 3×3 for energies, which are extrapolated from a Gaussian smearing of 0.2 eV. Each energy had a search for lower electronic states. rev-vdW-DF2's also tested for a magnet, and the other methods have spin only where it found one. Wavenumbers are with the slab held still, so by the reduced mass the stretch of a bond to one of its atoms is too low, by up to about half where that atom is much the lighter. Reactants and products are each at their lowest found, and apart, from runs that aren't among those timed here. For a metal complex that any cycle doses, a whole silane, H2, O2, O3 and N2O, that is only among the forms in which it lands from the gas. Free molecules and solids were relaxed in rev-vdW-DF2 too, in cells and meshes of their own, and each method has one cutoff for them and the slab. Atoms count as bonded within 1.22 times the sum of their covalent radii plus 0.1 Å, and hollows of different stacking aren't told apart.", "search": "The learned potential PET-MAD began 64 scans, and refined the lowest. Another learned potential climbed from 32 copies of the lowest tops. DFT tried 4 of the lowest paths, and a lower one may exist. Moves between sites and conformers are taken to be faster than the step. One calculator jumped between all these structures, which is the likely cause of any warning on its trajectory's energy.", "known_errors": ["Against 15 barriers of small molecules on Ru, Rh, Ir and NiAl, derived from measurements (three are those of functionals that match molecular beams, one of them RPBE), the mean absolute error was 0.41 eV (46% of the mean size) in rev-vdW-DF2, 0.50 (55%) in r²SCAN+rVV10, 0.35 (39%) in optB88-vdW and 0.16 (18%) in RPBE. On average rev-vdW-DF2 put the 7 from the gas 0.56 eV (77%) too low, the 5 splittings on the surface 0.29 eV (31%) too low and the 3 recombinations 0.28 eV (22%) too high. In rev-vdW-DF2, 29 differences between them of over 0.2 eV (0.87 on average) were 58% off, and 86% had the right sign. So rev-vdW-DF2 missed our pass mark (0.2 eV and 25%, with differences under 50% off and 85% right in sign). RPBE met it. Trends between faces are barely tested. No measured case had a halogen, a precursor or a large ligand, or was on Mo or a silicide.", "In all 26 whole reactions that were checked against tabulated enthalpies (of metal halides, carbonyls and RuO₄), all four methods put the way from the gaseous precursor to the film too far uphill, by a mean 1.6 to 1.9 eV a molecule (47% to 57% of the mean size). Their spread doesn't show this error, and how it's shared among the steps is unknown.", "A random 162 steps were searched again on PET-MAD alone, about three times as hard and from another seed. In rev-vdW-DF2 its top was over 0.1 eV lower (about 14% of a typical barrier) in 24, and that much higher in 11. Only 10 of the lower ones were converged saddles that lead to the products, and those were at most 0.5 eV lower.", "As a test of the program alone, VASP made r²SCAN+rVV10 single points on the same structures for 1099 steps of smaller fragments without spin. Its barriers differed from our DFT code's by a mean 0.004 eV (0.6% of their mean size), and by at most 0.03."], "outcome": "On the lowest proposed path DFT couldn't converge this step's saddle, so the barrier is only an estimate, which may be too high or too low. The top is no stationary point: DFT relaxed it with its reacting coordinates held where PET-MAD's path was highest, and with springs on any other bond within the adsorbate that was about to part. Its distances from the slab were held too, as a first relaxation slid away from that point or was otherwise unsound. ", "reaction_energy_eV": {"rev-vdW-DF2": -1.46, "r²SCAN+rVV10": -1.55, "optB88-vdW": -1.42, "RPBE": -0.73, "range": "0.82 eV, 64% of their mean size (0.13 eV without RPBE)", "signs": "agree"}, "in_rev-vdW-DF2": {"apart": {"Ru(C6H6)(chd)*": "C to 1 Ru; H to 1 Ru", "Ru(chd)*": "Ru to 2 Ru and 2 Si", "C6H6*": "C to 1 Ru (×4)"}, "at_the_top": {"bonds_to_the_slab_Å": {"C22–Ru(s)": [2.49], "C24–Ru(s)": [2.36], "C26–Ru(s)": [2.41]}, "own_bonds_Å": {"Ru1–C2": 2.1, "Ru1–C4": 2.08, "C2–C4": 1.43, "Ru1–C6": 2.09, "C4–C6": 1.45, "C6–C8": 1.52, "C8–C11": 1.54, "Ru1–C14": 2.1, "C2–C14": 1.44, "C11–C14": 1.51, "C16–C18": 1.43, "C18–C20": 1.38, "C20–C22": 1.43, "C22–C24": 1.41, "Ru1–C26": 2.37, "C16–C26": 1.41, "C24–C26": 1.46, "Ru1–H27": 1.85}, "bader_charge_e": -0.05, "bader_charges_e": {"Ru1": 0.43, "C2": -0.1, "C4": -0.11, "C6": -0.08, "C8": 0.05, "C11": 0.04, "C14": -0.09, "C16": -0.08, "C18": -0.03, "C20": -0.03, "C22": -0.08, "C24": -0.09, "C26": -0.2}, "work_function_eV": {"clean": 5.13, "with_it": 4.25}, "d_band_centre_of_the_bonded_atoms_when_clean_eV": -1.32, "moment_of_the_cell_μB": 0.26, "largest_move_of_a_slab_atom_Å": 0.24, "wavenumbers_cm-1": "32i 32 46 60 64 76 84 107 121 144 170 205 230 240 372 405 424 430 445 500 559 563 573 599 617 729 771 775 782 813 819 835 840 852 875 882 905 910 933 968 980 991 994 995 1025 1044 1068 1102 1129 1143 1157 1210 1220 1244 1275 1295 1327 1349 1354 1378 1381 1396 1410 1414 1438 1472 1529 2465 2816 2830 2902 2917 2954 3003 3055 3068 3069 3080 3088 3093 3100"}}, "notes": ["Ru(C6H6)(chd)* is taken as it lands from the gas, with no full bond from its Ru to the slab. A form with one may be much lower, and may be the one in which it lands on another face.", "Whatever has over nine atoms other than H is in a wider cell than the rest. Each energy is taken against its own cell's clean slab.", "In RPBE the reactant lies above the free molecule at this structure, so that method's rates here mean little."], "run_times": ["a search for a fragment's poses with the learned potential PET-MAD (139 atoms): 404 s on 16 vCPUs (AMD EPYC).", "a search for a step's saddles with the learned potential PET-MAD (139 atoms): 4,649 s on 16 vCPUs (AMD EPYC).", "rev-vdW-DF2 search for a saddle and its ends in our DFT code, with the learned potential PET-MAD choosing the steps (139 atoms): 16,824 s on 16 vCPUs (AMD EPYC).", "rev-vdW-DF2 relaxation of a slab in our DFT code (112 atoms): 51 s on 16 vCPUs (AMD EPYC).", "rev-vdW-DF2 single point on a slab in our DFT code, with a search for lower electronic states, 2 runs (112 atoms): 35 to 478 s each on 16 vCPUs (AMD EPYC).", "r²SCAN+rVV10 single point on a slab in our DFT code, with a search for lower electronic states (112 atoms): 280 s on 16 vCPUs (AMD EPYC).", "optB88-vdW single point on a slab in our DFT code, with a search for lower electronic states (112 atoms): 97 s on 16 vCPUs (AMD EPYC).", "RPBE single point on a slab in our DFT code, with a search for lower electronic states (112 atoms): 56 s on 16 vCPUs (AMD EPYC).", "searches for saddles and their ends with a learned potential, and not DFT (139 atoms): 33 s on one shared H100.", "rev-vdW-DF2 relaxation of a held top in our DFT code, with the learned potential PET-MAD choosing the steps (139 atoms): 430 s on 16 vCPUs (AMD EPYC).", "rev-vdW-DF2 single point on a slab in our DFT code, with a search for lower electronic states (139 atoms): 615 s on 32 vCPUs (Intel Xeon).", "r²SCAN+rVV10 single point on a slab in our DFT code, with a search for lower electronic states (139 atoms): 313 s on 32 vCPUs (AMD EPYC).", "optB88-vdW single point on a slab in our DFT code, with a search for lower electronic states (139 atoms): 473 s on 32 vCPUs (Intel Xeon).", "RPBE single point on a slab in our DFT code, with a search for lower electronic states (139 atoms): 165 s on 32 vCPUs (AMD EPYC).", "rev-vdW-DF2 force constants of an adsorbate by finite differences in our DFT code, 5 runs (139 atoms): 1,281 to 5,908 s each on 16 vCPUs (AMD EPYC, Intel Xeon)."]}